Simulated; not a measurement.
{"material": "amorphous Hf₄₇Si₃₁Zr₂₂ oxide", "nominal_atomic_percent": {"Hf": 15.67, "O": 66.67, "Si": 10.33, "Zr": 7.33}, "how_its_cells_were_made": "The learned potential PET-MAD-S 1.6 cooled 6 melts of about 100 atoms (starting temperature 4000 to 4500 K) at 87 to 99 K/ps, with its pressure corrected to DFT's, to 45% of their starting temperature, and then to 300 K in a few ps. VASP, in r²SCAN+rVV10 without spin, then relaxed each glass's atoms and volume at 0 K. Springs kept the hot anions from pairing. So fast a quench leaves more disorder than a real glass has, and the composition may really crystallise or unmix.", "cell": "Number 5 of 6. One cell's values scatter about the glass's.", "atoms_in_the_cell": {"Hf": 15, "O": 66, "Si": 10, "Zr": 8}, "structure": {"method": "A learned potential's quench, last relaxed in r²SCAN+rVV10 by our DFT code.", "cubic_cell_side_angstrom": 10.851, "positions_angstrom": {"Hf": [[10.66, 5.08, 0.77], [1.41, 2.94, 8.68], [1.52, 0.32, 10.72], [4.57, 8.07, 3.37], [5.53, 6.34, 0.89], [2.15, 7.62, 0.8], [1.0, 8.18, 7.0], [9.93, 8.52, 10.32], [7.34, 3.77, 10.12], [6.83, 9.21, 8.46], [8.12, 3.88, 2.38], [10.16, 10.0, 2.26], [8.84, 7.67, 6.45], [10.49, 5.62, 8.64], [2.73, 3.06, 5.27]], "O": [[8.27, 2.51, 0.71], [6.16, 9.97, 10.21], [9.0, 5.69, 2.19], [4.05, 5.01, 0.97], [2.4, 7.65, 2.93], [4.41, 0.36, 8.06], [3.19, 4.14, 8.5], [6.9, 4.8, 0.93], [6.41, 3.75, 3.48], [10.66, 10.26, 9.73], [2.76, 1.78, 9.69], [10.11, 0.83, 3.76], [8.74, 5.5, 7.22], [0.77, 3.55, 4.53], [10.23, 7.63, 8.28], [8.68, 3.7, 4.53], [10.65, 6.52, 5.9], [3.36, 4.46, 3.43], [2.27, 1.46, 4.06], [0.78, 4.43, 9.93], [6.89, 8.26, 1.32], [10.27, 9.24, 6.12], [4.77, 3.02, 5.33], [10.2, 3.54, 2.06], [4.29, 6.35, 7.75], [6.57, 4.8, 8.61], [9.18, 5.08, 10.13], [0.53, 9.42, 3.66], [6.0, 6.5, 2.93], [2.34, 0.57, 1.76], [8.16, 8.33, 9.5], [2.09, 8.12, 5.42], [7.95, 0.21, 8.68], [9.62, 8.13, 1.56], [1.64, 5.7, 1.57], [0.3, 6.89, 10.59], [4.2, 7.82, 1.36], [8.63, 10.19, 0.52], [8.56, 2.56, 8.88], [6.61, 0.05, 1.79], [6.96, 7.24, 7.35], [5.74, 2.58, 9.97], [4.69, 0.93, 3.19], [1.63, 6.28, 7.83], [1.95, 3.2, 1.63], [4.65, 8.77, 8.37], [6.4, 2.13, 7.3], [0.07, 4.01, 7.37], [5.71, 7.01, 9.89], [7.1, 0.92, 4.31], [2.33, 2.24, 6.98], [8.62, 9.47, 3.54], [8.63, 1.54, 6.36], [3.01, 10.0, 10.11], [3.04, 7.23, 9.91], [10.67, 0.89, 1.21], [5.86, 9.47, 3.85], [3.03, 4.95, 5.98], [4.51, 6.95, 4.92], [7.77, 9.51, 6.54], [2.19, 9.56, 7.75], [8.28, 6.98, 4.73], [0.21, 1.77, 9.71], [6.49, 4.88, 6.01], [3.16, 9.82, 3.77], [0.95, 9.26, 0.9]], "Si": [[1.89, 8.73, 3.99], [7.0, 9.77, 0.69], [2.81, 4.54, 1.89], [7.85, 1.56, 7.79], [3.51, 9.98, 8.57], [6.09, 0.11, 3.3], [7.07, 5.61, 7.35], [4.39, 7.28, 9.05], [2.99, 5.43, 7.51], [3.16, 0.48, 3.12]], "Zr": [[0.59, 2.15, 2.8], [9.0, 10.63, 5.2], [9.29, 1.09, 10.34], [8.14, 7.48, 2.83], [6.87, 2.76, 5.26], [4.46, 2.3, 8.58], [5.03, 5.12, 4.5], [10.23, 4.61, 5.54]]}}, "density": {"method": "The volume that VASP's r²SCAN+rVV10 gave after the learned potential's quench.", "known_error": "It was 4% from the measured density (root mean square) in 45 oxide glasses and dense films.", "g_per_cm3": 6.16}, "thermal_conductivity": {"method": "Calculated by the harmonic theory of Allen and Feldman, in r²SCAN+rVV10 without spin, by our plane-wave PAW DFT code. That relaxed the cell's atoms again at its volume, to 0.003 eV/Å, and found its force constants by perturbation theory, at 500 eV and Γ. They were interpolated to 4×4×4 wavevectors, with the long-ranged forces of the Born charges. A mode's diffusivity sums its couplings to the others by the heat flux, and we gave that sum's delta function a Gaussian's standard deviation of 1.2 meV, which is four spacings of the lower half of the modes. The modes have Bose–Einstein statistics, and the structure is frozen at every temperature. Anharmonicity, the long free paths of sound waves, any electrons' heat and a film's interfaces are left out.", "known_error": "It usually reads low, and it failed its check on films. For about 55 bulk oxide glasses at room temperature, it gave a median 0.8 of the measured value, and 0.65 to 1.1 for eight in ten. About a quarter of those were measured as diffusivities, which we multiplied by our own heat capacities. For 19 oxide and nitride films the median was 0.8 too, but that range was 0.5 to 1.6, and it predicted the changes between one laboratory's films no better than assuming none. In–Zn and In–Ga–Zn oxides read 0.45 to 0.75, and no oxide of Hf or Zr could be checked. Other temperatures are nearly unchecked, and the cold values can be much lower still, as Si₃N₄'s was at 100 K.", "at_300_k_w_per_m_k": 0.731, "along_x_y_and_z_at_300_k_w_per_m_k": [0.74, 0.734, 0.719], "by_temperature_w_per_m_k": {"100 K": 0.357, "150 K": 0.498, "200 K": 0.602, "250 K": 0.677, "300 K": 0.731, "400 K": 0.801, "500 K": 0.842, "600 K": 0.867}}, "dielectric_response": {"method": "Perturbation theory in r²SCAN+rVV10 by our DFT code, on a shifted 2×2×2 mesh, with the ions' part from the harmonic modes at Γ. One soft mode can dominate that part in a cell.", "known_error": "These weren't themselves checked against measurements. In 356 oxide cells both constants were a median 2% above those of a method in VASP, whose static constant erred by about 25% against measured oxides. That one was 1.6 to 1.8 times too high for five of nine films with much La or Zr, and only 0.4 to 0.6 of the four highest measured constants, those of Nb₂O₅, SrTa₂O₆, LaLuO₃ and a bismuth borate.", "electronic_dielectric_constant": 3.7, "static_dielectric_constant": 18.0, "mean_born_charges_e": {"Hf": 4.79, "O": -2.24, "Si": 3.54, "Zr": 5.06}}, "run_times": ["r²SCAN+rVV10 relaxation, perturbation theory with a field and Allen–Feldman sums in our DFT code (99 atoms): 868 s on 16 vCPUs (AMD EPYC)."]}